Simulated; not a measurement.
{"formula": "Ba5PdI4", "space_group": "C2/m", "property": "electric field gradients and quadrupole couplings", "method": {"name": "r²SCAN+rVV10", "program": "dft", "known_error": "In our tests on 74 crystals, none a known magnet or with a U, 83 quadrupole couplings lay typically 10% from the measured ones, but small ones can be far off, and in four salts with nearly degenerate d orbitals Fe's Mössbauer splittings were mostly 1.6 to 3 times too large."}, "notes": ["The gradients are for atoms at rest. Vzz is the tensor's principal value of largest size. A coupling is the size of eQVzz/h, for the isotope's tabulated quadrupole moment Q (Stone, IAEA, INDC(NDS)-0833, 2021). A site's number counts its element's sites in the structure's order.", "Spin–orbit coupling is left out, which can move the gradients at and beside I. In our tests it moved some heavy elements' by next to nothing, and Bi's in Bi₂Se₃ by over half.", "The gradients are those of the magnetic state, whose order, uneven filling of the orbitals or slight distortion can give a site a gradient or an asymmetry that the structure's symmetry forbids. Where it makes a site's atoms differ, the largest is given. An NQR line leaves out the hyperfine field of that order, which would split it.", "The remaining notes are on the crystal's structure and ground state.", "Without a U, r²SCAN+rVV10 can turn an insulating oxide or halide with moments into a metal.", "r²SCAN+rVV10 can give a metal moments that are too large, or that the real one lacks, and can choose the wrong order."], "caution": "Some of these results are doubtful; see the notes after them.", "structure": {"cell": {"a": 15.166, "b": 6.905, "c": 10.826, "beta": 132.69}, "sites": [["Ba", "2a", 0, 0, 0], ["Ba", "4i", 0.2268, 0, 0.8376], ["Ba", "4i", 0.4129, 0, 0.6551], ["Pd", "2b", 0, 0.5, 0], ["I", "4i", 0.0975, 0, 0.413], ["I", "4i", 0.3143, 0, 0.2453]], "relaxed_in": "r²SCAN+rVV10", "starting_structure": "a calculated one from the Alexandria database"}, "values": {"sites": {"Ba1": {"Vzz_1e21_V_per_m2": -13.7, "asymmetry": 0.29, "isotope": "137Ba", "quadrupole_coupling_size_MHz": 78.2, "highest_NQR_line_MHz": 39.7}, "Ba2": {"Vzz_1e21_V_per_m2": -5.42, "asymmetry": 0.87, "isotope": "137Ba", "quadrupole_coupling_size_MHz": 30.9, "highest_NQR_line_MHz": 17.3}, "Ba3": {"Vzz_1e21_V_per_m2": -4.44, "asymmetry": 0.04, "isotope": "137Ba", "quadrupole_coupling_size_MHz": 25.4, "highest_NQR_line_MHz": 12.7}, "Pd": {"Vzz_1e21_V_per_m2": null}, "I1": {"Vzz_1e21_V_per_m2": 2.59, "asymmetry": 0.7, "Vzz_axis": "at 86° to its shortest bond (to Ba)", "isotope": "127I", "quadrupole_coupling_size_MHz": 43.0, "highest_NQR_line_MHz": 12.0}, "I2": {"Vzz_1e21_V_per_m2": 2.5, "asymmetry": 0.83, "Vzz_axis": "along c", "isotope": "127I", "quadrupole_coupling_size_MHz": 41.6, "highest_NQR_line_MHz": 11.3}}}, "ground_state": {"method": "r²SCAN+rVV10", "program": "dft", "energy_above_hull_meV_per_atom": 8, "magnetic_order": "antiferromagnetic"}, "notes_on_the_results": {"notes": ["In 10²¹ V/m², Vzz comes out as +9.44 (asymmetry 0.30) at Pd. That isn't given as a value, since it's what is left of large parts that cancel, on which our codes have disagreed.", "By Löwdin's projections, I1's p orbital along the axis of Vzz holds 1.74 electrons, and the two across it 1.76 each on average; I2's p orbital along the axis of Vzz holds 1.74 electrons, and the two across it 1.75 each on average. These counts move charge from anions to cations, so they compare only between sites with like neighbours, and to about 0.03 electron. In our tests an imbalance of under 0.2 electron followed the gradient poorly.", "At Ba1, Ba2 and Ba3, a coarser mesh of k-points may change the gradient by up to a quarter, or by 0.04 × 10²¹ V/m² where it is small.", "Where the asymmetry is near 1, Vzz's sign and axis say little.", "The remaining notes are on the crystal's structure and ground state.", "The crystal's relaxation began in space group I4/m with 10 atoms in the primitive cell, and didn't keep that symmetry."]}, "run_times": {"this_property": ["r²SCAN+rVV10 single point with electric field gradients, with its SCF unconverged (20 atoms, 240 k-points, spin-polarised): 20 min on 16 vCPUs (Intel Xeon).", "r²SCAN+rVV10 single point with electric field gradients (20 atoms, 240 k-points, spin-polarised): 13 min on 16 vCPUs (Intel Xeon).", "r²SCAN+rVV10 single point with electric field gradients (20 atoms, 128 k-points, spin-polarised): 13 min on 32 vCPUs (Intel Xeon).", "r²SCAN+rVV10 single point (20 atoms, 128 k-points, spin-polarised): 27 min on 32 vCPUs (Intel Xeon).", "Together these used 30 vCPU-hours."]}}